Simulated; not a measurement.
{"formula": "Nd3TaO7", "space_group": "Cmcm", "property": "refractive index and optical absorption", "method": {"name": "r²SCAN by independent particles, moved to HSE06's gap, without excitons, local fields, phonons or spin–orbit coupling", "program": "our DFT code", "known_error": "We have no test with 4f electrons held in the core, and in our tests on 54 other crystals with direct gaps over 1.2 eV, it missed the refractive index measured below the gap by 3% on average."}, "notes": ["The 4f electrons of Nd are held in the core, so every transition from or to them is missing, and the real crystal can absorb light below these onsets.", "The onsets share the error of HSE06's gap. In our tests on 35 oxides of early transition metals to which it gave over 4 eV, HSE06's gap was always wider than the measured one, mostly an edge of absorption, by 1.0 eV on average.", "Coordinates of k are in the reciprocal axes of the conventional cell.", "The remaining notes are on the crystal's structure and ground state.", "A measured crystal that otherwise matches it is reported with a distortion to a lower symmetry, which the calculated one lacks.", "Nd is calculated as trivalent, with its 4f electrons held in the core, so their moment and levels are left out. Its PAW file is pslibrary's, regenerated with an added f projector that was set by agreement with VASP.", "The gap in r²SCAN is usually too narrow, but the 4f levels that are left out, above all Pr's and Tb's, can really lie inside a wide gap, and make the real one narrower still.", "With spin–orbit coupling a gap in r²SCAN is usually too narrow, so it needn't be nearer the real one than the gap without.", "The ground state's values with spin–orbit coupling are our DFT code's without it, plus the changes that VASP finds in r²SCAN, since our DFT code can't add it with our PAW files that hold 4f electrons in the core."], "caution": "Some of these results are doubtful; see the notes after them.", "structure": {"cell": {"a": 7.648, "b": 10.871, "c": 7.702}, "sites": [["Nd", "4a", 0, 0, 0], ["Nd", "8g", 0.2326, 0.2683, 0.25], ["Ta", "4b", 0, 0.5, 0], ["O", "4c", 0, 0.1346, 0.25], ["O", "4c", 0, 0.4433, 0.25], ["O", "4c", 0, 0.8704, 0.25], ["O", "16h", 0.1906, 0.3781, 0.5294]], "relaxed_in": "r²SCAN", "starting_structure": "a calculated one from the Materials Project"}, "values": {"refractive_index_at_long_wavelengths": 2.03, "electronic_permittivity": 4.11, "refractive_index_at_589_nm": 2.07, "refractive_index_at_589_nm_by_polarisation": {"along a": 2.08, "along b": 2.08, "along c": 2.04}, "birefringence_at_long_wavelengths": 0.039, "birefringence_at_589_nm": 0.044, "abbe_number": 38, "onset_of_direct_absorption_at_1_per_μm_eV": 5.45, "onset_above_band_gap_eV": 0.32, "onset_of_direct_absorption_at_10_per_μm_eV": 5.85, "direct_absorption_at_589_nm_per_μm": 0, "efficiency_of_an_ideal_solar_cell_0.5_μm_thick_by_direct_absorption_percent": 0.0}, "ground_state": {"method": "r²SCAN", "program": "our DFT code", "energy_above_hull_meV_per_atom": 7, "magnetic_order_without_4f_moments": "none"}, "notes_on_the_results": {"notes": ["Every transition is moved up by 1.08 eV, which makes the least direct gap 5.36 eV, as in HSE06. The band gap in HSE06 is 5.13 eV, and without phonons nothing is absorbed between the two.", "The transition across r²SCAN's least direct gap, at the zone-boundary point k = (0, 1, 0), is forbidden or nearly so: its Kane energy 2|p|²/m is under 0.01 eV. The first transition at that point whose mean Kane energy is 1 eV or more lies 1.09 eV higher.", "Some polarisation reaches 1 per μm at 5.40 eV, and at 5.55 eV all of them do, a spread of 0.15 eV. By axis, it is first reached at 5.52 eV along a, 5.55 eV along b and 5.40 eV along c.", "Up to 12 eV, the mean ε₂, smoothed by 0.1 eV, has peaks of 5.3 at 6.8 eV, 4.8 at 8.2 eV, 5.7 at 9.3 eV and 5.5 at 10.1 eV.", "Spin–orbit coupling, which is left out, narrows the least direct gap by an estimated 0.14 eV, and may move the onsets by as much.", "The remaining notes are on the crystal's structure and ground state.", "The crystal lies 7 meV per atom above another structure of this formula, in space group Pnma.", "The ground state's band edges weren't searched for again with spin–orbit coupling, so its gap with that may be too wide."]}, "run_times": {"this_property": ["Our DFT code, HSE06 single point with band energies (22 atoms, 3×3×3 k-mesh, bands at 6 k-points): 3.2 min on 16 vCPUs (AMD EPYC).", "Our DFT code, r²SCAN single point with independent-particle optics, 2 runs (22 atoms, 60 k-points): 36 s (1 k-point for the optics, 79 empty bands) and 10 min (108 empty bands, k·p interpolation between the k-points) on 4 vCPUs (AMD EPYC).", "Together these used 95 vCPU-minutes."]}}